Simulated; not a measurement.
{"material": "amorphous SiO₂/largely crystalline HfO₂ with an oxide layer of 50% Ca and 50% La", "family": "dipole layers between amorphous silica and largely crystalline hafnia", "design": {"dopant": "Ca", "codopant": "La", "share": 50}, "added_cations_1e14_per_cm2": {"Ca": 3.63, "La": 3.63}, "method": "Learned potentials made this structure. NEP89 quenched the two films, and PET-MAD relaxed them, and then, with every mass set to 25 u, melted the middle of the stack at 5000 K, held it at 3200 K for 4.5 ps, cooled it to 1400 K in 9 ps and then to 100 K, and relaxed it. r²SCAN at 500 eV (PAW, Γ point, dipole correction) then relaxed it for up to 12 steps, towards 0.12 eV/Å. Atoms tagged 0 stayed where the potentials put them, and those tagged 2 moved as one body. The undoped stacks' and crystalline oxides' values were calculated beforehand in the DFT code, with the same PAW files. A threshold shift is the vacuum step of a blank, which is the same stack with a layer of HfO₂, less this stack's.", "check_against_measurements": "This method missed its check: for six elements, differences between mean shifts were 0.32 V off, where 0.25 was allowed and predicting no change gives 0.44. That supports a large change's direction, and not its size. The other quantities are unchecked. No measured shift was compared for Ca.", "limits": "There is no silicon channel, gate metal or fixed charge, and the layer was put at the interface by hand. The potentials have no explicit long-range electrostatics. PET-MAD's energies favour large dipoles more than r²SCAN's do, so it probably exaggerates differences between layers. The slab's free faces can set its gap. The melt's height is fixed by an assumed volume for each oxide, which the added thickness mostly repeats.", "note": "This is one small glass. Its step scatters from glass to glass by 0.6 to 1.2 V, depending on the layer, so only the mean of many is a prediction. A state's shares are as the DFT code divides it among the atoms, and another division would give other shares.", "zero_of_the_shifts": "The blank only adds HfO₂ to HfO₂, which should shift nothing, yet its vacuum step lies 0.26 ± 0.05 V from that of the stack with no layer, for an unknown cause. So the zero of these shifts is unsure by about that much, and those from the blank were mostly more negative than the measured ones.", "threshold_shift_of_all_cells_V": {"mean": -0.722, "standard_error": 0.076, "cells": 127, "mean_from_the_stack_with_no_layer": -0.454}, "r2SCAN": {"vacuum_step_hafnia_less_silica_eV": 0.835, "slab_gap_eV": 3.278, "highest_filled_state_shares": {"O": 0.95, "Si": 0.01, "Hf": 0.03, "Ca": 0.0, "La": 0.01}, "lowest_empty_state_shares": {"O": 0.62, "Si": 0.25, "Hf": 0.0, "Ca": 0.09, "La": 0.03}, "threshold_shift_V": -2.252, "largest_force_left_eV_per_angstrom": 0.075, "dopants": {"Ca": {"effective_coordination_number": 3.77, "oxygen_bond_angstrom": 2.305, "share_of_its_oxygens_on_Si": 0.67, "share_of_its_oxygens_on_Hf": 0.33}, "La": {"effective_coordination_number": 4.87, "oxygen_bond_angstrom": 2.367, "share_of_its_oxygens_on_Si": 0.28, "share_of_its_oxygens_on_Hf": 0.67}}, "Si_O_Si_bridges": 43, "oxygens_on_one_Si": 10, "O_O_bonds": 0}, "structure_from_the_learned_potentials": {"cell_angstrom": [10.5, 10.5, 29.0], "elements": "O O O O O O Si O O O O O Si Si O O Si O O Si O O Si Si O O O Si O Si Si O O O O O Si O O O Si O O Si Si Si O Si Si Si Si Si O O Si Si O O O O O Si O O Si O O O O O O O Hf O Hf Hf O Hf Hf Hf O Hf O O O O O O O Hf Hf O Hf Hf O O O O Hf O O O Hf O O O O Hf O O O O O Hf O O O Hf Hf Hf O Hf O O O Hf Hf O O O O O O O O O O Hf Hf O O O Hf O O Ca Ca Ca O O O O Ca La O O O O O La La La", "tags": "110111010000111101000011111101010110011010100010111110011111100110000001211121212222122121212111212211212112111221112111122221221122122221211122111111111111111111", "positions_angstrom": [[8.292, 4.378, 11.056], [3.737, 2.107, 12.705], [5.738, 10.232, 6.22], [2.482, 4.972, 10.753], [10.237, 8.081, 15.425], [4.333, 0.665, 10.687], [6.43, 6.566, 7.449], [8.755, 7.802, 10.42], [1.25, 0.537, 7.334], [0.655, 1.933, 5.213], [3.642, 8.702, 6.659], [6.142, 5.999, 8.97], [4.906, 3.378, 12.695], [5.319, 7.091, 9.839], [10.055, 1.381, 9.034], [2.66, 10.084, 12.477], [0.728, 7.141, 7.85], [2.163, 1.66, 9.512], [9.621, 7.134, 5.303], [8.644, 1.46, 8.188], [10.139, 5.967, 7.607], [3.02, 0.403, 5.541], [3.451, 5.861, 11.61], [8.675, 0.601, 12.436], [4.959, 6.311, 11.18], [10.141, 0.591, 13.004], [8.112, 2.045, 11.984], [1.104, 7.569, 16.148], [0.461, 9.756, 5.108], [6.496, 9.487, 13.572], [0.999, 1.764, 8.37], [10.274, 6.023, 11.455], [2.16, 6.698, 7.197], [0.781, 7.343, 9.439], [5.887, 3.222, 11.375], [4.944, 6.432, 6.734], [1.363, 0.512, 5.717], [7.712, 2.38, 9.304], [7.654, 0.14, 13.703], [7.773, 0.113, 7.962], [3.268, 0.369, 9.507], [8.379, 9.39, 5.791], [10.337, 3.978, 12.925], [7.14, 9.61, 6.848], [4.124, 10.233, 6.598], [3.674, 7.267, 7.369], [5.174, 10.324, 13.09], [10.28, 2.947, 6.198], [10.31, 7.435, 10.727], [7.551, 8.697, 11.012], [2.166, 8.834, 11.477], [7.474, 2.99, 10.834], [1.309, 7.782, 17.777], [0.056, 8.493, 7.254], [9.87, 8.713, 5.801], [3.997, 0.522, 12.269], [8.179, 10.181, 11.149], [0.564, 8.606, 11.602], [3.956, 4.744, 12.807], [6.196, 8.439, 10.134], [6.255, 8.732, 14.945], [9.252, 5.818, 6.251], [8.962, 2.128, 6.736], [2.856, 7.414, 11.902], [9.261, 5.006, 12.248], [9.746, 4.379, 5.607], [3.961, 7.389, 8.964], [6.796, 8.162, 7.512], [7.65, 5.815, 6.656], [4.055, 0.388, 8.091], [0.745, 3.134, 7.513], [2.518, 9.504, 9.993], [5.189, 6.756, 22.362], [8.114, 4.041, 15.7], [5.184, 0.569, 18.452], [8.566, 5.735, 18.722], [5.188, 2.872, 23.835], [6.779, 8.433, 19.76], [3.438, 4.168, 23.465], [1.7, 0.603, 18.425], [1.689, 2.872, 23.838], [6.94, 9.419, 23.463], [10.439, 0.389, 22.077], [6.938, 2.918, 21.881], [10.486, 2.013, 18.288], [5.191, 8.124, 23.833], [5.188, 0.064, 23.887], [7.042, 1.724, 18.255], [3.437, 2.917, 21.88], [1.816, 5.793, 18.363], [3.439, 9.418, 23.463], [8.713, 1.787, 20.248], [6.936, 4.168, 23.465], [10.499, 3.312, 19.823], [5.234, 6.997, 20.215], [1.775, 4.368, 19.947], [3.439, 0.39, 22.073], [6.372, 9.52, 17.865], [8.687, 6.754, 22.363], [10.442, 8.168, 21.877], [0.023, 9.955, 18.089], [6.974, 4.499, 18.23], [10.439, 9.416, 23.464], [1.674, 9.588, 19.924], [3.44, 5.64, 22.076], [1.696, 1.802, 20.199], [5.233, 1.773, 20.19], [1.688, 6.754, 22.361], [8.661, 0.368, 16.468], [10.428, 4.872, 18.323], [8.681, 4.264, 20.136], [8.689, 8.123, 23.834], [8.688, 0.065, 23.892], [6.942, 3.127, 19.785], [5.244, 6.136, 16.335], [1.62, 6.997, 20.123], [10.44, 2.916, 21.883], [8.914, 0.712, 18.49], [10.467, 8.377, 19.478], [3.447, 3.232, 19.814], [3.467, 9.845, 18.096], [5.19, 1.505, 22.362], [3.44, 8.167, 21.878], [1.688, 5.314, 23.888], [5.188, 5.314, 23.89], [5.258, 5.73, 18.376], [1.689, 1.504, 22.365], [8.69, 2.873, 23.838], [9.455, 7.351, 17.925], [3.419, 4.498, 17.967], [8.685, 5.314, 23.891], [6.937, 5.64, 22.075], [3.648, 7.085, 18.286], [6.942, 8.168, 21.877], [1.688, 8.122, 23.832], [6.941, 0.392, 22.075], [1.69, 0.063, 23.89], [3.377, 8.481, 19.778], [10.438, 4.168, 23.467], [5.114, 9.6, 20.045], [8.693, 7.018, 20.28], [8.569, 9.513, 19.58], [8.691, 1.505, 22.366], [10.436, 5.64, 22.077], [5.639, 3.297, 14.115], [0.653, 10.26, 14.887], [9.979, 4.938, 15.048], [6.597, 5.354, 14.674], [2.237, 8.47, 15.389], [8.457, 5.727, 13.43], [6.913, 7.045, 18.259], [7.019, 8.366, 12.521], [1.503, 3.27, 11.656], [8.188, 8.604, 16.498], [3.443, 1.9, 18.312], [5.164, 4.29, 19.922], [5.093, 1.26, 16.409], [1.847, 1.134, 16.315], [1.358, 5.934, 16.145], [7.239, 2.035, 15.668], [4.329, 8.332, 16.321], [3.423, 2.683, 16.135]]}, "structure_after_r2SCAN": {"cell_angstrom": [10.5, 10.5, 29.0], "elements": "O O O O O O Si O O O O O Si Si O O Si O O Si O O Si Si O O O Si O Si Si O O O O O Si O O O Si O O Si Si Si O Si Si Si Si Si O O Si Si O O O O O Si O O Si O O O O O O O Hf O Hf Hf O Hf Hf Hf O Hf O O O O O O O Hf Hf O Hf Hf O O O O Hf O O O Hf O O O O Hf O O O O O Hf O O O Hf Hf Hf O Hf O O O Hf Hf O O O O O O O O O O Hf Hf O O O Hf O O Ca Ca Ca O O O O Ca La O O O O O La La La", "tags": "110111010000111101000011111101010110011010100010111110011111100110000001211121212222122121212111212211212112111221112111122221221122122221211122111111111111111111", "positions_angstrom": [[8.352, 4.341, 10.987], [3.821, 2.048, 12.692], [5.738, 10.232, 6.22], [2.483, 5.022, 10.563], [10.307, 7.93, 15.208], [4.363, 0.646, 10.654], [6.43, 6.566, 7.449], [8.799, 7.82, 10.264], [1.25, 0.537, 7.334], [0.655, 1.933, 5.213], [3.642, 8.702, 6.659], [6.142, 5.999, 8.97], [4.919, 3.374, 12.615], [5.326, 7.104, 9.835], [10.058, 1.368, 9.02], [2.701, 10.066, 12.433], [0.728, 7.141, 7.85], [2.178, 1.666, 9.494], [9.621, 7.134, 5.303], [8.644, 1.46, 8.188], [10.139, 5.967, 7.607], [3.02, 0.403, 5.541], [3.418, 5.862, 11.506], [8.704, 0.589, 12.348], [4.95, 6.337, 11.179], [10.173, 0.636, 12.896], [8.046, 2.019, 11.963], [1.212, 7.51, 15.915], [0.461, 9.756, 5.108], [6.574, 9.387, 13.46], [0.999, 1.764, 8.37], [10.297, 6.034, 11.371], [2.16, 6.698, 7.197], [0.833, 7.364, 9.418], [5.888, 3.257, 11.286], [4.944, 6.432, 6.734], [1.363, 0.512, 5.717], [7.714, 2.377, 9.268], [7.715, 0.048, 13.598], [7.773, 0.113, 7.962], [3.271, 0.366, 9.505], [8.379, 9.39, 5.791], [10.426, 3.974, 12.819], [7.14, 9.61, 6.848], [4.124, 10.233, 6.598], [3.674, 7.267, 7.369], [5.237, 10.212, 12.993], [10.28, 2.947, 6.198], [10.33, 7.455, 10.681], [7.606, 8.705, 10.889], [2.157, 8.835, 11.456], [7.481, 2.989, 10.8], [1.449, 7.744, 17.535], [0.056, 8.493, 7.254], [9.87, 8.713, 5.801], [4.053, 0.468, 12.24], [8.222, 10.193, 11.033], [0.553, 8.624, 11.574], [3.84, 4.649, 12.646], [6.212, 8.454, 10.063], [6.351, 8.57, 14.794], [9.252, 5.818, 6.251], [8.962, 2.128, 6.736], [2.82, 7.395, 11.851], [9.325, 4.986, 12.168], [9.746, 4.379, 5.607], [3.961, 7.389, 8.964], [6.796, 8.162, 7.512], [7.65, 5.815, 6.656], [4.055, 0.388, 8.091], [0.745, 3.134, 7.513], [2.503, 9.51, 9.963], [5.32, 6.724, 22.149], [8.232, 4.043, 15.567], [5.308, 0.517, 18.253], [8.689, 5.669, 18.519], [5.319, 2.84, 23.622], [6.9, 8.385, 19.561], [3.569, 4.136, 23.252], [1.831, 0.554, 18.23], [1.82, 2.841, 23.624], [7.071, 9.387, 23.25], [10.57, 0.357, 21.864], [7.07, 2.886, 21.668], [10.627, 1.961, 18.081], [5.322, 8.092, 23.62], [5.319, 0.032, 23.674], [7.182, 1.662, 18.034], [3.568, 2.885, 21.667], [1.939, 5.739, 18.145], [3.57, 9.386, 23.25], [8.846, 1.734, 20.023], [7.067, 4.136, 23.252], [10.634, 3.271, 19.614], [5.379, 6.958, 20.002], [1.904, 4.336, 19.735], [3.57, 0.358, 21.86], [6.474, 9.457, 17.654], [8.818, 6.722, 22.15], [10.573, 8.137, 21.664], [0.155, 9.899, 17.846], [7.08, 4.438, 18.032], [10.57, 9.384, 23.251], [1.793, 9.55, 19.708], [3.571, 5.609, 21.863], [1.824, 1.769, 19.986], [5.374, 1.733, 19.969], [1.819, 6.722, 22.148], [8.844, 0.345, 16.219], [10.554, 4.803, 18.09], [8.811, 4.215, 19.926], [8.82, 8.091, 23.621], [8.819, 0.033, 23.679], [7.068, 3.074, 19.581], [5.314, 6.102, 16.17], [1.73, 6.963, 19.895], [10.571, 2.884, 21.67], [9.06, 0.67, 18.276], [10.596, 8.318, 19.257], [3.572, 3.189, 19.612], [3.595, 9.787, 17.89], [5.321, 1.473, 22.149], [3.571, 8.136, 21.665], [1.819, 5.282, 23.675], [5.319, 5.282, 23.677], [5.38, 5.688, 18.206], [1.82, 1.472, 22.152], [8.821, 2.842, 23.625], [9.606, 7.261, 17.704], [3.546, 4.437, 17.754], [8.816, 5.282, 23.678], [7.068, 5.608, 21.862], [3.763, 7.025, 18.118], [7.073, 8.137, 21.664], [1.819, 8.091, 23.619], [7.072, 0.36, 21.862], [1.821, 0.032, 23.677], [3.495, 8.443, 19.581], [10.569, 4.136, 23.254], [5.241, 9.564, 19.845], [8.837, 6.973, 20.06], [8.689, 9.453, 19.313], [8.822, 1.474, 22.153], [10.567, 5.609, 21.864], [5.67, 3.368, 14.018], [0.57, 10.283, 14.887], [10.081, 4.991, 14.965], [6.702, 5.366, 14.598], [2.297, 8.443, 15.136], [8.526, 5.721, 13.33], [7.058, 6.99, 18.052], [7.124, 8.307, 12.385], [1.638, 3.318, 11.628], [8.29, 8.54, 16.361], [3.574, 1.83, 18.121], [5.283, 4.25, 19.735], [5.231, 1.204, 16.199], [1.956, 1.085, 16.123], [1.527, 5.884, 15.928], [7.365, 2.027, 15.534], [4.364, 8.266, 16.138], [3.54, 2.634, 15.942]]}, "run_times": ["melt and quench of 2 cells with the learned potential PET-MAD, 64 runs (162 atoms): 2,109 to 5,651 s each on 4 vCPUs (AMD EPYC, Intel Xeon).", "r²SCAN relaxation, 128 runs (162 atoms): 99 to 1,797 s each on 16 vCPUs (AMD EPYC, Intel Xeon).", "HSE06 single point, 4 runs (162 atoms): 420 to 709 s each on 16 vCPUs (AMD EPYC)."]}